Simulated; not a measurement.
{"formula": "Fe2PdPt6", "space_group": "C2/m", "property": "plasma frequency and Fermi velocity", "method": {"name": "r²SCAN", "program": "The DFT code and BoltzTraP2 26.3.1", "known_error": "In our tests on 28 metals, its plasma frequencies missed the measured ones by 13% in the median and were mostly too high, most of all in the magnets Fe and FeSn, at 1.7 and 2.6 times the measured."}, "notes": ["BoltzTraP2 interpolated the bands from 9434 irreducible k-points. The sums over the Fermi surface are at 300 K, without spin–orbit coupling. The plasma frequency is Drude's, unscreened. All electrons are taken to have one mean free path λ, which isn't calculated. Correlations that make electrons heavier are left out.", "These are the figures of the magnetic order that is given, and can change much with that order.", "The remaining notes are on the crystal's structure and ground state.", "r²SCAN puts the magnetic metals Cr, Fe and Co too low in energy beside many of their compounds, so one that has been made can seem unstable, most of all where that element is among its competing phases.", "r²SCAN can give a metal moments that are too large, or that the real one lacks, and can choose the wrong order."], "values": {"plasma_frequency_eV": 3.95, "rms_fermi_velocity_1e5_m_per_s": 3.53, "resistivity_times_mean_free_path_1e-16_ohm_m2": 13.8, "lowest_plasma_frequency_eV": 3.7, "highest_plasma_frequency_eV": 4.27, "resistivity_times_mean_free_path_along_best_axis_1e-16_ohm_m2": 12.6, "resistivity_times_mean_free_path_along_worst_axis_1e-16_ohm_m2": 15.6, "spin_polarisation_of_current_percent": 41}, "structure": {"cell": {"a": 8.677, "b": 3.904, "c": 8.236, "beta": 108.35}, "sites": [["Fe", "4i", 0.3309, 0, 0.7788], ["Pd", "2a", 0, 0, 0], ["Pt", "4i", 0.0037, 0, 0.6718], ["Pt", "4i", 0.3304, 0, 0.4459], ["Pt", "4i", 0.3331, 0, 0.1088]], "relaxed_in": "r²SCAN", "starting_structure": "a calculated one from the Alexandria database"}, "ground_state": {"method": "r²SCAN", "program": "dft", "energy_above_hull_meV_per_atom": 37, "magnetic_order": "ferromagnetic"}, "notes_on_the_results": {"notes": ["The plasma frequency is 4.27 eV at 10° from [10−1], 3.86 at 7° from [101] and 3.70 along b, with a root mean square of 3.95.", "The resistivity times λ is 12.6 × 10⁻¹⁶ Ω m² at 6° from [10−1], 13.4 along b and 15.6 at 9° from [101], with a harmonic mean of 13.8.", "The mean plasma frequency is 3.32 eV for the majority spin and 2.15 eV for the minority spin, which add in squares. In these sums the two spins have 0.24 and 0.46 states per eV and atom, with root-mean-square velocities of 5.05 and 2.37 × 10⁵ m/s. With one relaxation time, the current's spin polarisation is 41%, in favour of the majority spin."]}, "run_times": {"this_property": ["r²SCAN single point with band energies, 41 runs (9 atoms, 784 k-points, spin-polarised): from 23 s (bands at 428 k-points) to 66 s (bands at 320 k-points) on 16 vCPUs (AMD EPYC), summing to 26 min.", "BoltzTraP2, band interpolation and Boltzmann transport, 3 runs (9 atoms): from 12 s (15 bands, 164 irreducible k-points) to 19 s (15 bands, 1,214 irreducible k-points) on 4 vCPUs (AMD EPYC), summing to 46 s.", "BoltzTraP2, band interpolation and Boltzmann transport, 2 runs (9 atoms, 15 bands): 50 s (3,701 irreducible k-points) and 4.0 min (9,434 irreducible k-points) on 32 vCPUs (Intel Xeon).", "Together these used 9.6 vCPU-hours."]}}